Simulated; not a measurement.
{"series": "Core levels after adsorption of ZrI4 on the metals, nitrides and oxides that meet in selective deposition", "what_changes": "the surface", "about": "These values are gathered from the members' own records, and the series may have further members that aren't given here. A pair of members is compared in the methods that have both. The methods disagree on it if two put it in opposite orders, each by more than any stated margin, and it's otherwise too close to tell if one is within that margin. Signs are counted likewise. A percentage is null where the mean size is within the margin. Agreement between methods doesn't show that they're right.", "quantities": [{"quantity": "shift from free ZrI4's Zr bonded to 4 I, in eV", "methods_and_checks": ["Plane-wave PAW DFT in VASP 6.6.1, as the difference of total energies with and without a core hole, corrected on a surface for the hole's periodic images. Each functional takes the same structure, which r²SCAN+rVV10 in our DFT code relaxed, mostly from a learned potential's proposal. Each element's binding energies are tied to one measured line, so the functionals' agreement on their size shows little, and it's their changes between members that test them. The runs have a frozen core, and on our test molecules r²SCAN's 2p shifts of Al, Si, P and S were on average 6 to 7% larger than all-electron PySCF's, by up to 0.6 eV, and some metals' were off by as large a share or more. A small shift whose initial- and final-state parts nearly cancel can be off by a larger one. A member with unlike atoms of an element gives the sort that its note names. Unless the quantity names an element, that atom can be of another element from one member to the next, as the one that binds comes first. Outside metals each face has its own zero, its vacuum level, so a change of binding energy between faces includes that of their potentials, and spectra wouldn't show it as it stands. Members can differ in their site and coverage, and their own records have the known errors."], "members": [{"member": "bare Cu(111)", "note": "3d5/2 of Zr in ZrI4, bonded to 4 I, and to 3 Cu of the surface; counted from free ZrI4's Zr bonded to 4 I; its sort is unchecked against measurements", "r²SCAN": -2.98, "RPBE": -3.0, "PBEsol": -2.74}, {"member": "hydroxylated α-Al₂O₃(0001), with 15.3 bridging OH per nm²", "note": "3d5/2 of Zr in ZrI4, bonded to 4 I, and to 3 O of the surface; counted from free ZrI4's Zr bonded to 4 I; its sort is unchecked against measurements", "r²SCAN": -1.96, "HSE06": -1.95, "PBEsol": -1.98}, {"member": "α-cristobalite SiO₂(101) with 4.9 single silanols per nm²", "note": "3d5/2 of Zr in ZrI4, bonded to 4 I, and to O of the surface; counted from free ZrI4's Zr bonded to 4 I; its sort is unchecked against measurements", "r²SCAN": -0.64, "HSE06": -0.63, "PBEsol": -0.67}], "agreement": {"margin": 0.1, "all methods": {"on_each_member's_sign": {"agree": 3, "disagree": 0}, "on_each_pair's_order": {"agree": 3, "disagree": 0}}, "PBEsol against r²SCAN": {"on_each_member's_sign": {"agree": 3, "disagree": 0}, "on_each_pair's_order": {"agree": 3, "disagree": 0}, "mean_difference": 0.0633, "mean_absolute_difference_as_percent_of_the_mean_size": 5.2, "mean_absolute_difference_in_changes_between_members_as_percent_of_their_mean_size": 11.5}, "HSE06 against r²SCAN": {"on_each_member's_sign": {"agree": 2, "disagree": 0}, "on_each_pair's_order": {"agree": 1, "disagree": 0}, "mean_difference": 0.01, "mean_absolute_difference_as_percent_of_the_mean_size": 0.8, "mean_absolute_difference_in_changes_between_members_as_percent_of_their_mean_size": 0.0}}}, {"quantity": "shift from free ZrI4's I bonded to Zr, in eV", "methods_and_checks": ["Plane-wave PAW DFT in VASP 6.6.1, as the difference of total energies with and without a core hole, corrected on a surface for the hole's periodic images. Each functional takes the same structure, which r²SCAN+rVV10 in our DFT code relaxed, mostly from a learned potential's proposal. Each element's binding energies are tied to one measured line, so the functionals' agreement on their size shows little, and it's their changes between members that test them. The runs have a frozen core, and on our test molecules r²SCAN's 2p shifts of Al, Si, P and S were on average 6 to 7% larger than all-electron PySCF's, by up to 0.6 eV, and some metals' were off by as large a share or more. A small shift whose initial- and final-state parts nearly cancel can be off by a larger one. A member with unlike atoms of an element gives the sort that its note names. Unless the quantity names an element, that atom can be of another element from one member to the next, as the one that binds comes first. Outside metals each face has its own zero, its vacuum level, so a change of binding energy between faces includes that of their potentials, and spectra wouldn't show it as it stands. Members can differ in their site and coverage, and their own records have the known errors."], "members": [{"member": "bare Cu(111)", "note": "3d5/2 of I in ZrI4, bonded to Zr, and to 3 Cu of the surface; counted from free ZrI4's I bonded to Zr; its sort is unchecked against measurements", "r²SCAN": -1.56, "RPBE": -1.68, "PBEsol": -1.49}, {"member": "hydroxylated α-Al₂O₃(0001), with 15.3 bridging OH per nm²", "note": "3d5/2 of I in ZrI4, bonded to Zr; counted from free ZrI4's I bonded to Zr; its sort is unchecked against measurements", "r²SCAN": -3.36, "HSE06": -3.4, "PBEsol": -3.26}, {"member": "α-cristobalite SiO₂(101) with 4.9 single silanols per nm²", "note": "3d5/2 of I in ZrI4, bonded to Zr; counted from free ZrI4's I bonded to Zr; its sort is unchecked against measurements", "r²SCAN": -1.09, "HSE06": -1.11, "PBEsol": -1.1}], "agreement": {"margin": 0.1, "all methods": {"on_each_member's_sign": {"agree": 3, "disagree": 0}, "on_each_pair's_order": {"agree": 3, "disagree": 0}}, "PBEsol against r²SCAN": {"on_each_member's_sign": {"agree": 3, "disagree": 0}, "on_each_pair's_order": {"agree": 3, "disagree": 0}, "mean_difference": 0.0533, "mean_absolute_difference_as_percent_of_the_mean_size": 3.0, "mean_absolute_difference_in_changes_between_members_as_percent_of_their_mean_size": 4.8}, "HSE06 against r²SCAN": {"on_each_member's_sign": {"agree": 2, "disagree": 0}, "on_each_pair's_order": {"agree": 1, "disagree": 0}, "mean_difference": -0.03, "mean_absolute_difference_as_percent_of_the_mean_size": 1.3, "mean_absolute_difference_in_changes_between_members_as_percent_of_their_mean_size": 0.9}}}, {"quantity": "shift from the substrate's own line, of a surface atom that the species has changed, in eV", "methods_and_checks": ["Plane-wave PAW DFT in VASP 6.6.1, as the difference of total energies with and without a core hole, corrected on a surface for the hole's periodic images. Each functional takes the same structure, which r²SCAN+rVV10 in our DFT code relaxed, mostly from a learned potential's proposal. Each element's binding energies are tied to one measured line, so the functionals' agreement on their size shows little, and it's their changes between members that test them. The runs have a frozen core, and on our test molecules r²SCAN's 2p shifts of Al, Si, P and S were on average 6 to 7% larger than all-electron PySCF's, by up to 0.6 eV, and some metals' were off by as large a share or more. A small shift whose initial- and final-state parts nearly cancel can be off by a larger one. A member with unlike atoms of an element gives the sort that its note names. Unless the quantity names an element, that atom can be of another element from one member to the next, as the one that binds comes first. Outside metals each face has its own zero, its vacuum level, so a change of binding energy between faces includes that of their potentials, and spectra wouldn't show it as it stands. Members can differ in their site and coverage, and their own records have the known errors."], "members": [{"member": "bare Cu(111)", "note": "2p3/2 of surface Cu bonded to 9 Cu, and to Zr of the species; its sort is unchecked against measurements", "r²SCAN": 0.52, "RPBE": 0.5, "PBEsol": 0.5}, {"member": "hydroxylated α-Al₂O₃(0001), with 15.3 bridging OH per nm²", "note": "1s of surface O bonded to H and 2 Al, and to Zr of the species; its sort is unchecked against measurements", "r²SCAN": 1.82, "HSE06": 1.86, "PBEsol": 1.69}, {"member": "α-cristobalite SiO₂(101) with 4.9 single silanols per nm²", "note": "1s of surface O bonded to H and Si, and to Zr of the species; its sort is unchecked against measurements", "r²SCAN": 1.02, "HSE06": 1.07, "PBEsol": 0.93}], "agreement": {"margin": 0.1, "all methods": {"on_each_member's_sign": {"agree": 3, "disagree": 0}, "on_each_pair's_order": {"agree": 3, "disagree": 0}}, "PBEsol against r²SCAN": {"on_each_member's_sign": {"agree": 3, "disagree": 0}, "on_each_pair's_order": {"agree": 3, "disagree": 0}, "mean_difference": -0.08, "mean_absolute_difference_as_percent_of_the_mean_size": 7.1, "mean_absolute_difference_in_changes_between_members_as_percent_of_their_mean_size": 8.5}, "HSE06 against r²SCAN": {"on_each_member's_sign": {"agree": 2, "disagree": 0}, "on_each_pair's_order": {"agree": 1, "disagree": 0}, "mean_difference": 0.045, "mean_absolute_difference_as_percent_of_the_mean_size": 3.2, "mean_absolute_difference_in_changes_between_members_as_percent_of_their_mean_size": 1.3}}}, {"quantity": "Zr 3d5/2 binding energy from the clean face's vacuum level, in eV", "methods_and_checks": ["Plane-wave PAW DFT in VASP 6.6.1, as the difference of total energies with and without a core hole, corrected on a surface for the hole's periodic images. Each functional takes the same structure, which r²SCAN+rVV10 in our DFT code relaxed, mostly from a learned potential's proposal. Each element's binding energies are tied to one measured line, so the functionals' agreement on their size shows little, and it's their changes between members that test them. The runs have a frozen core, and on our test molecules r²SCAN's 2p shifts of Al, Si, P and S were on average 6 to 7% larger than all-electron PySCF's, by up to 0.6 eV, and some metals' were off by as large a share or more. A small shift whose initial- and final-state parts nearly cancel can be off by a larger one. A member with unlike atoms of an element gives the sort that its note names. Unless the quantity names an element, that atom can be of another element from one member to the next, as the one that binds comes first. Outside metals each face has its own zero, its vacuum level, so a change of binding energy between faces includes that of their potentials, and spectra wouldn't show it as it stands. Members can differ in their site and coverage, and their own records have the known errors."], "members": [{"member": "hydroxylated α-Al₂O₃(0001), with 15.3 bridging OH per nm²", "note": "3d5/2 of Zr in ZrI4, bonded to 4 I, and to 3 O of the surface; its sort is unchecked against measurements", "r²SCAN": 186.12, "HSE06": 186.12, "PBEsol": 185.74}, {"member": "α-cristobalite SiO₂(101) with 4.9 single silanols per nm²", "note": "3d5/2 of Zr in ZrI4, bonded to 4 I, and to O of the surface; its sort is unchecked against measurements", "r²SCAN": 187.44, "HSE06": 187.45, "PBEsol": 187.05}], "agreement": {"margin": 0.1, "all methods": {"on_each_member's_sign": {"agree": 2, "disagree": 0}, "on_each_pair's_order": {"agree": 1, "disagree": 0}}, "HSE06 against r²SCAN": {"on_each_member's_sign": {"agree": 2, "disagree": 0}, "on_each_pair's_order": {"agree": 1, "disagree": 0}, "mean_difference": 0.005, "mean_absolute_difference_as_percent_of_the_mean_size": 0.0, "mean_absolute_difference_in_changes_between_members_as_percent_of_their_mean_size": 0.8}, "PBEsol against r²SCAN": {"on_each_member's_sign": {"agree": 2, "disagree": 0}, "on_each_pair's_order": {"agree": 1, "disagree": 0}, "mean_difference": -0.385, "mean_absolute_difference_as_percent_of_the_mean_size": 0.2, "mean_absolute_difference_in_changes_between_members_as_percent_of_their_mean_size": 0.8}}}, {"quantity": "I 3d5/2 binding energy from the clean face's vacuum level, in eV", "methods_and_checks": ["Plane-wave PAW DFT in VASP 6.6.1, as the difference of total energies with and without a core hole, corrected on a surface for the hole's periodic images. Each functional takes the same structure, which r²SCAN+rVV10 in our DFT code relaxed, mostly from a learned potential's proposal. Each element's binding energies are tied to one measured line, so the functionals' agreement on their size shows little, and it's their changes between members that test them. The runs have a frozen core, and on our test molecules r²SCAN's 2p shifts of Al, Si, P and S were on average 6 to 7% larger than all-electron PySCF's, by up to 0.6 eV, and some metals' were off by as large a share or more. A small shift whose initial- and final-state parts nearly cancel can be off by a larger one. A member with unlike atoms of an element gives the sort that its note names. Unless the quantity names an element, that atom can be of another element from one member to the next, as the one that binds comes first. Outside metals each face has its own zero, its vacuum level, so a change of binding energy between faces includes that of their potentials, and spectra wouldn't show it as it stands. Members can differ in their site and coverage, and their own records have the known errors."], "members": [{"member": "hydroxylated α-Al₂O₃(0001), with 15.3 bridging OH per nm²", "note": "3d5/2 of I in ZrI4, bonded to Zr; its sort is unchecked against measurements", "r²SCAN": 622.86, "HSE06": 622.87, "PBEsol": 622.98}, {"member": "α-cristobalite SiO₂(101) with 4.9 single silanols per nm²", "note": "3d5/2 of I in ZrI4, bonded to Zr; its sort is unchecked against measurements", "r²SCAN": 625.12, "HSE06": 625.15, "PBEsol": 625.13}], "agreement": {"margin": 0.1, "all methods": {"on_each_member's_sign": {"agree": 2, "disagree": 0}, "on_each_pair's_order": {"agree": 1, "disagree": 0}}, "HSE06 against r²SCAN": {"on_each_member's_sign": {"agree": 2, "disagree": 0}, "on_each_pair's_order": {"agree": 1, "disagree": 0}, "mean_difference": 0.02, "mean_absolute_difference_as_percent_of_the_mean_size": 0.0, "mean_absolute_difference_in_changes_between_members_as_percent_of_their_mean_size": 0.9}, "PBEsol against r²SCAN": {"on_each_member's_sign": {"agree": 2, "disagree": 0}, "on_each_pair's_order": {"agree": 1, "disagree": 0}, "mean_difference": 0.065, "mean_absolute_difference_as_percent_of_the_mean_size": 0.0, "mean_absolute_difference_in_changes_between_members_as_percent_of_their_mean_size": 4.9}}}]}